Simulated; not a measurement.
{"formula": "Cs2TeI6", "space_group": "Fm-3m", "property": "phonon spectrum", "method": {"name": "harmonic phonons by finite displacements in r²SCAN+rVV10", "program": "The DFT code for the forces and phonopy 4.13 for the interpolation, with our own scripts for the force constants and sums", "known_error": "In our tests of r²SCAN on insulators without moments, the highest optical frequency at Γ, without any longitudinal shift, was typically 1.3% from the measured one (91 crystals) and the entropy at 298 K 1.2% (62), with nine in ten within about 6 and 4%, but one soft polar mode was 30% too low."}, "notes": ["The force constants are from frozen waves at 6 distinct wavevectors, on a superlattice that is at least 23 Å across.", "The LO–TO splitting is from Born charges and ε∞ found by perturbation theory with r²SCAN.", "The optical frequencies at Γ are without the shift of the longitudinal modes.", "The sums over the modes are given whether or not the crystal survives to each temperature, and leave out anharmonicity and thermal expansion.", "An instability between the calculated wavevectors could be missed, as could a weak one to a uniform strain.", "The Debye temperature is that of a Debye spectrum with the same mean frequency, and can lie far from the usual one, which rests on the sound waves.", "The dispersion's lines are in the reciprocal axes of the conventional cell, and run from Γ up to the wave that doubles the primitive cell. A point with * is interpolated, which is least sure for the lowest branches, and can make a real mode imaginary. At ζ = 0 the longitudinal modes have their shift for that direction.", "The values leave out spin–orbit coupling.", "The remaining notes are on the crystal's structure and ground state.", "The gap of a halide in r²SCAN+rVV10 is typically 25 to 35% too narrow, by our tests.", "With spin–orbit coupling a gap in r²SCAN+rVV10 is usually too narrow, so it needn't be nearer the real one than the gap without."], "values": {"has_imaginary_modes": false, "highest_frequency_cm-1": 180, "optical_frequencies_at_gamma_cm-1": [16, 16, 16, 38, 38, 38, 43, 43, 43, 48, 48, 48, 68, 68, 68, 69, 69, 69, 110, 110, 127, 160, 160, 160], "highest_longitudinal_frequency_at_gamma_cm-1": 179, "frequencies_at_zone_boundary_cm-1": {"X": [17, 30, 30, 31, 31, 38, 38, 39, 43, 45, 45, 48, 51, 52, 52, 58, 58, 65, 67, 67, 67, 111, 118, 123, 150, 154, 154], "L": [20, 20, 26, 26, 29, 40, 40, 40, 42, 42, 42, 45, 47, 53, 53, 63, 63, 63, 63, 63, 73, 114, 114, 123, 143, 143, 180]}, "dispersion_cm-1": {"(ζ, 0, 0)": {"ζ = 0": [0, 0, 0, 16, 16, 16, 38, 38, 38, 43, 43, 47, 47, 47, 50, 68, 68, 68, 69, 69, 69, 110, 110, 127, 160, 160, 179], "ζ = 1/2": [16, 19, 19, 27, 27, 28, 38, 38, 38, 42, 42, 48, 49, 49, 51, 64, 64, 67, 67, 68, 68, 110, 114, 124, 157, 157, 168], "ζ = 1": [17, 30, 30, 31, 31, 38, 38, 39, 43, 45, 45, 48, 51, 52, 52, 58, 58, 65, 67, 67, 67, 111, 118, 123, 150, 154, 154]}, "(ζ, ζ, 0)": {"ζ = 0": [0, 0, 0, 16, 16, 16, 38, 38, 38, 43, 43, 47, 47, 47, 50, 68, 68, 68, 69, 69, 69, 110, 110, 127, 160, 160, 179], "ζ = 1/2": [19, 26, 27, 27, 29, 36, 37, 40, 42, 42, 43, 46, 48, 49, 55, 63, 63, 64, 64, 67, 70, 113, 114, 123, 143, 155, 173], "ζ = 1": [17, 30, 30, 31, 31, 38, 38, 39, 43, 45, 45, 48, 51, 52, 52, 58, 58, 65, 67, 67, 67, 111, 118, 123, 150, 154, 154]}, "(ζ, ζ, ζ)": {"ζ = 0": [0, 0, 0, 16, 16, 16, 38, 38, 38, 43, 43, 47, 47, 47, 50, 68, 68, 68, 69, 69, 69, 110, 110, 127, 160, 160, 179], "ζ = 1/4*": [12, 12, 22, 22, 22, 27, 38, 38, 39, 44, 44, 45, 49, 50, 50, 66, 66, 66, 66, 66, 71, 112, 112, 126, 152, 152, 180], "ζ = 1/2": [20, 20, 26, 26, 29, 40, 40, 40, 42, 42, 42, 45, 47, 53, 53, 63, 63, 63, 63, 63, 73, 114, 114, 123, 143, 143, 180]}}, "density_of_states": {"bin_width_cm-1": 10, "percent_of_modes": [0, 3, 11, 14, 20, 8, 20, 2, 0, 0, 0, 7, 4, 0, 3, 4, 1, 2, 0]}, "mean_frequency_cm-1": 66, "mean_frequency_by_element_cm-1": {"Cs": 41, "Te": 125, "I": 64}, "debye_temperature_of_the_mean_frequency_K": 126, "widest_gap_cm-1": 37, "branch_groups": [{"branches": 21, "range_cm-1": [0, 73], "kinetic_energy_percent": {"I": 67, "Cs": 28}}, {"branches": 3, "range_cm-1": [110, 127], "kinetic_energy_percent": {"I": 100}}, {"branches": 3, "range_cm-1": [142, 180], "kinetic_energy_percent": {"Te": 71, "I": 28}}], "zero_point_energy_meV_per_atom": 12.2, "vibrational_free_energy_meV_per_atom": {"50 K": 8, "100 K": -5, "200 K": -47, "298 K": -102, "600 K": -315, "1000 K": -657}, "vibrational_entropy_J_per_K_mol_atoms": {"50 K": 17.6, "100 K": 32.1, "200 K": 48.5, "298 K": 58.3, "600 K": 75.6, "1000 K": 88.3}, "isochoric_heat_capacity_J_per_K_mol_atoms": {"50 K": 18.5, "100 K": 22.7, "200 K": 24.3, "298 K": 24.7, "600 K": 24.9, "1000 K": 24.9}, "isochoric_specific_heat_at_298_K_J_per_g_K": 0.192, "mean_on_site_force_constant_N_per_m": {"Cs": 14, "Te": 137, "I": 41}, "rms_displacement_along_one_axis_at_298_K_Å": {"Cs": 0.215, "Te": 0.15, "I": 0.203}, "rms_displacement_along_one_axis_at_0_K_Å": {"Cs": 0.058, "Te": 0.041, "I": 0.054}}, "structure": {"cell": {"a": 11.683}, "sites": [["Cs", "8c", 0.25, 0.25, 0.25], ["Te", "4a", 0, 0, 0], ["I", "24e", 0.252, 0, 0]], "relaxed_in": "r²SCAN+rVV10", "starting_structure": "a calculated one from the Materials Project"}, "ground_state": {"method": "r²SCAN+rVV10", "program": "dft", "energy_above_hull_meV_per_atom": 0, "magnetic_order": "none"}, "notes_on_the_results": {"notes": ["The zone's boundary is listed only where a wave doubles the cell. The softest mode there has 100% of its kinetic energy on I, and moves the atoms mostly across the wavevector. I moves furthest."]}, "run_times": {"this_property": ["r²SCAN+rVV10 single point (9 atoms, 4×4×4 k-mesh): 14 s on 4 vCPUs (AMD EPYC).", "r²SCAN+rVV10 single point, 22 runs: from 11 s (9 atoms, 4×4×4 k-mesh) to 43 s (36 atoms, 16 k-points) on 16 vCPUs (AMD EPYC), summing to 9.9 min.", "r²SCAN DFPT permittivity and Born charges with their ground state (9 atoms, 4×4×4 k-mesh, further k-points of its own for the field's response): 16 s on 16 vCPUs (Intel Xeon).", "phonopy, phonon spectrum and thermal properties from given force constants (9 atoms): 2 s on 4 vCPUs (AMD EPYC).", "phonopy, phonon density of states from given force constants (9 atoms): 2 s on 4 vCPUs (AMD EPYC).", "phonopy, phonon dispersion from given force constants (9 atoms): 2 s on 4 vCPUs (AMD EPYC).", "Together these used 2.7 vCPU-hours."]}}